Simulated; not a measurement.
{"film": "Mo3Si", "face": "Mo₃Si(110)", "precursor": "MoOCl4", "co_reactants": ["SiHCl3", "H2"], "about": "A calculated cycle of thermal atomic layer deposition (ALD), in growth on one face of the film itself, so it says nothing of nucleation on another material. Its values are calculated, and use a measurement only where they say so. The precursor and the process may never have been tried, and volatility wasn't calculated. * marks an adsorbed species, (g) a gas and (s) a solid. Formulas show which atoms are joined, and no multiple bonds.", "caveat": "In rev-vdW-DF2's tests of this slab with Cl, CO and an adatom, a finer k-mesh than the energies' moved an energy of adsorption by up to 0.008 eV (0.5%), a wider cell (where the site was the same) by 0.005 eV (0.3%), and more held layers by 0.05 eV (3.1%), where the percentages are of those energies' mean size.", "series": ["Thermal ALD on Mo₃Si(110) with SiHCl3 and then H2, in which the metal's precursor changes", "Thermal ALD on Mo₃Si(110) from MoOCl4, in which the co-reactant changes", "Thermal ALD from MoOCl4 and SiHCl3 and then H2, in which the film or its face changes"], "conditions": "MoOCl4 at 10 Pa for 2 s, then SiHCl3 at 100 Pa for 10 s, then H2 at 100 Pa for 10 s, each followed by 5 s in vacuum.", "method": {"slab": "The slab was cut from the crystal at rev-vdW-DF2's lattice (a = 4.891 Å), and is 6.7 Å thick, with its lowest 44% of atoms held and Si outermost. In rev-vdW-DF2 it had the lowest surface energy of 15 endings of 5 low-index faces that aren't polar, each in its smallest cell, at chemical potentials midway between those of the film's equilibria with its two neighbouring solids.", "dft": "Plane-wave PAW DFT in our DFT code. Each adsorbed fragment and each step was calculated alone on a slab about 11 to 14 Å wide. Learned potentials proposed poses and paths, and rev-vdW-DF2 gave the structures and the adsorbates' harmonic vibrations. r²SCAN+rVV10, optB88-vdW and RPBE are single points on those. optB88-vdW is close kin to rev-vdW-DF2, so their agreement shows little. RPBE has no dispersion, and can leave a molecule unbound on those structures, which acts as a false barrier to its landing, so its kinetics means little for bulky precursors.", "network": "The steps were listed by rule: the loss of each ligand, the scissions of small fragments, chosen transfers of H and of ligands, and the ways to volatile products. A step outside that list may be faster. A metal complex or silane that any of our cycles doses is taken only in the pose in which it lands, even where a step makes it on the face. Some have a form that is lower by 0.2 to about 2 eV, so such a step can be far too slow.", "rates": "Harmonic transition-state theory, on the adsorbates' own modes less a saddle's lowest, with those under 50 cm⁻¹ raised to that, and ideal gases with their full entropy. There's no tunnelling, and equivalent paths count once. Diffusion and a molecule's landing in its adsorbed state are assumed to have no barrier. An atom joins or leaves a solid, with no barrier, as a bare adatom. On a flat face a lone one usually lies well above the solid, so the last ligand may leave more easily at a real step or island. A metal atom can also do so with one of the face's O, as at a kink, and in a further run with one halogen. Either can give etching, which may or may not be real. Where DFT's layers of a compound film's own elements, or of Al or Zn, gather into islands, atoms also pass straight between those and the solids, which can speed etching as well as growth, though a step's values are a lone adatom's. Other atoms first have to leave theirs.", "simulation": "Our own mean-field rate equations, with 15 sites a nm² and nothing fitted to measurements, ran from the clean face for up to 100 cycles. Residues can go on building up for thousands, so even a growth that isn't marked as still changing may later fall, or stop. By-products never return, one with a metal, Si or B but no C or H leaves no faster than its vapour pressure in that functional allows (where it isn't also a reactant, and the calculated solids and 100 Pa of O2 can make it up; RPBE's is often many powers of ten above the others', and can give false etching), and the face keeps its structure. In a cycle, residues stay on top and block the face, and a solid that their chemical potentials favour is only noted. The precursor was also run by itself, on the steps that all its cycles on this face share, and once more with its metal's carbides, nitrides, oxides and phosphides free to grow and one atomic layer of the film within reach. Any carbon of its own can also become graphite, with no barrier, in a third such run, and in no other. In those three its own O, and its N except on a nitride, are crowded as its other fragments are. No other solid has a surface of its own, so the model can miss the growth of an oxide that ends a real window. The cycles ended sooner only where they repeated exactly, or were very slow to integrate. Any others are marked as still changing if their deposit varied by over 5% plus 0.005 atoms a nm² in the last 30, unless they swing. A swing's mean can depend on the time steps. The metal and each calculated compound of the film's two elements can grow, with no barrier to nucleation or to mixing, though a bare metal atom reaches a compound only through its pure solid, and one atomic layer of the earlier film can react in each cycle, or in the whole of a reactant's run by itself. Many windows rest on that depth. Si or B that nothing takes up stays adsorbed, so its dose limits itself by assumption. Bare foreign adatoms that are under 1e-20 a site name no solid, unless the face also holds islands of them, or bare carbon chains.", "crowding": "A fragment's binding weakens as in DFT's layers of it, or of one with the same two or more atoms other than H, and steeply beyond the densest, which a small cell can make too sharp for a large ligand. Any other, and NH3, is raised by the layer's spreading pressure times its van der Waals footprint, and if it's volatile by at most its binding. Any attraction in DFT's layers is left out, unless single atoms gather into islands. A gas with a calculated vapour pressure counts as volatile above 1e-4 Pa, a sharp switch that can itself start or stop the growth. Only this cycle's own layers lend their curves, so another cycle on this face may crowd the same fragment differently. A molecule that may lie on top of the layer takes almost no room, so one that evaporates slowly can pile up past a layer. A metal complex's saddle is raised as its reactants are, and any other by the mean of its two sides. There are no hydrogen bonds between unlike species, so NH3 and H2O are hindered too much. In 5678 of our rev-vdW-DF2 calculations of a fragment or a saddle in a layer of another, made after this rule was chosen, the mean rise was 0.52 eV, and 0.80 eV by this rule, whose mean error was 0.50 eV (77% of the rises' mean size). 40% of those layers were of O, CO, Cl or F, and 75% on pure metals. A full layer can jam, since a step's products need their whole size in it, which can give a false lack of growth. Growth can be very sensitive to those sizes: making one residue 7% smaller cut one cycle's a hundredfold, and giving fragments that differ only in H their own sizes, in place of one, moved some onsets by over 200 K, in several functionals alike. The model also assumes that H crowds only H, that bare metal atoms crowd only each other, that a co-reactant's own O, N, halogen, Si, B, Al or Zn species crowd only each other (but for O beside a halide or oxide precursor), and that all the rest crowd each other. In DFT's layers those groups do crowd each other. The assumption stands in for a real layer's defects and for reactions on top of it, so the groups' amounts can add up to more than a real face holds. One further run has a single group."}, "checks_against_measurements": ["This model missed our pass mark against published processes (70% of each outcome right, and temperatures within 50 K, better than guessing their median and 75% in order). So did an earlier version, whose cases guided its changes. It ran at its own doses, on flat faces, and is fitted to no case, but wasn't built blind to any. Growth counted, self-limited or not, at any temperature that the paper tried, unless one foreign solid stayed favoured. The figures are rev-vdW-DF2's. Its new cases are too few for a pass. Of 6 processes that grew the metal, it grew it in 3, but all of those are just old cases with one more dose. In 6 that grew an oxide or a nitride, it grew no metal, but nothing else either. For 7 precursors, its temperatures of decomposition were a mean 219 K from the published ones (42% of the absolute temperature; +162 K with its sign), or 120 K (23%; +40 K) if their carbon can become graphite, against 85 K for guessing their median. Many of the published ones are only upper bounds, and one is disputed. On the old cases, which are no test of the changes, it grew the metal in 19 of the 24 that did (RPBE in 4, and rev-vdW-DF2 in 2 if every adsorbate crowds every other), and wrongly in 3 of the 11 that didn't. It was off by 78 K (16%; +58 K) in 18 lowest reported temperatures of growth, against 47 K for guessing, and by 267 K (50%; +255 K) in 8 of decomposition, or 126 K (24%; +37 K) with graphite, against 86 K. Temperatures outside 50 to 650 °C count as those ends, and without graphite 9 of the 15 precursors didn't decompose below 650 °C. Most of the processes that grew the metal burn the ligands of Ru, Rh or Ir, and none confirms the model's growth from a chloride, or of a silicide or an aluminide.", "Against the tabulated enthalpies of 26 whole reactions of 12 precursors (halides, carbonyls and RuO₄), for each molecule of precursor, the mean absolute error was 1.57 eV (47% of the mean size) in rev-vdW-DF2, 1.59 (47%) in r²SCAN+rVV10, 1.94 (57%) in optB88-vdW and 1.76 (52%) in RPBE. Every one was too far uphill in every method, so the methods' spread doesn't show this error. VASP repeated three of them in all but RPBE, and was a further 0.05 to 0.36 eV uphill (2% to 13% of the error). In rev-vdW-DF2, 93 differences between them of over 0.3 eV (5.1 on average) were 15% off, and 95% had the right sign. So rev-vdW-DF2 missed our pass mark (0.5 eV and 15%). For 3 that burn two precursors' ligands, the mean absolute error was 5.53 eV (8.9% of the mean size) in rev-vdW-DF2, 4.46 (7.1%) in r²SCAN+rVV10, 5.67 (9.1%) in optB88-vdW and 4.88 (7.8%) in RPBE. So rev-vdW-DF2 missed our pass mark (the same).", "Against 15 barriers of small molecules on Ru, Rh, Ir and NiAl, derived from measurements (three are those of functionals that match molecular beams, one of them RPBE), the mean absolute error was 0.41 eV (46% of the mean size) in rev-vdW-DF2, 0.50 (55%) in r²SCAN+rVV10, 0.35 (39%) in optB88-vdW and 0.16 (18%) in RPBE. On average rev-vdW-DF2 put the 7 from the gas 0.56 eV (77%) too low, the 5 splittings on the surface 0.29 eV (31%) too low and the 3 recombinations 0.28 eV (22%) too high. In rev-vdW-DF2, 29 differences between them of over 0.2 eV (0.87 on average) were 58% off, and 86% had the right sign. So rev-vdW-DF2 missed our pass mark (0.2 eV and 25%, with differences under 50% off and 85% right in sign). RPBE met it. Trends between faces are barely tested. No measured case had a halogen, a precursor or a large ligand, or was on Mo or a silicide.", "Against 9 binding energies of H, O and small molecules on Ru, Rh and Ir, derived from measurements, the mean absolute error was 0.33 eV (29% of the mean size) in rev-vdW-DF2, 0.49 (43%) in r²SCAN+rVV10, 0.33 (29%) in optB88-vdW and 0.29 (25%) in RPBE. In rev-vdW-DF2, all of them were too strong. RPBE's error is mostly that of NH₃ and two alkanes, which it binds too weakly or not at all. In rev-vdW-DF2, 7 differences between them of over 0.2 eV (0.61 on average) were 25% off, and 100% had the right sign. So rev-vdW-DF2 missed our pass mark (0.2 eV and 25%, with differences under 50% off and 85% right in sign). Trends between faces are barely tested. No measured case had a halogen, a precursor or a large ligand, or was on Mo or a compound."], "this_network": {"fragments": 47, "steps": {"with a saddle": 68, "with no saddle on their lowest proposed path": 4, "with an estimated top": 2, "dropped, since a fragment of theirs falls apart by itself": 1}, "layers": 9}, "how_steps_are_given": "Each functional's list is the reaction energy and the barrier (electronic, in eV), and log10 of the rate constant per second at 200, 300 and 400 °C. All are for the bare face, and count from reactants that lie apart, so crowding changes them. A rate is the constant times each reactant's coverage, and a landing's is for one site at its dose's pressure. The bonds and the prefactor are rev-vdW-DF2's, and the prefactor goes with the electronic barrier at 300 °C. The lists of fastest steps rank only scissions, chosen transfers and desorption, and not additions or most other reverse steps, which may be faster.", "cycle": {"simulation": "rev-vdW-DF2's at 350 °C", "outcome": "self-limited growth, off the film's composition; a dose converts or removes nearly all of the main solid within reach, so the amounts may depend on that assumed depth", "its last cycle's balance for each Mo atom, to two figures, without traces but with side reactions, which an endless supply of gas can make huge": "110 MoOCl4(g) + 650 SiHCl3(g) → 0.99 MoSi2(s) + 11 MoCl4(g) + 86 MoOCl3(g) + 10 MoO2Cl2(g) + 270 SiCl4(g) + 0.08 SiH2Cl2(g) + 380 SiCl2(g) + 31 Cl2(g) + 240 H2(g) + 170 HCl(g) + 1.7 H2O(g)", "doubt": "For its gases to leave at 350 °C, the model's crowding has to weaken their binding: Cl2's by at least 1.8 eV. On a real face they may stay, or react in another way.", "route": "One closed route along that cycle's net flows, for one unit of MoSi2. Others run beside it, so its net reaction needn't be the balance.", "net": {"reaction": "MoOCl4(g) + 6 SiHCl3(g) + H2(g) → MoSi2(s) + 4 SiCl4(g) + 6 HCl(g) + H2O(g)", "electronic energy, and free energy at 200, 300 and 400 °C with each gas at 1 bar, in eV": {"rev-vdW-DF2": [-0.55, -0.86, -1.16], "r²SCAN+rVV10": [0.77, -0.65, -0.96, -1.26], "optB88-vdW": [1.72, 0.3, -0.01, -0.31], "RPBE": [1.13, -0.29, -0.6, -0.91]}, "by_other_methods": {"about": "Enthalpy at 298 K, partly from measurement. The gases and the solid's free atoms are in each method, in Gaussians, with rev-vdW-DF2's vibrations. The atoms condense by their elements' measured enthalpies of sublimation (CRC Handbook, 2000), and a compound forms from its elements in rev-vdW-DF2. It has no spin–orbit coupling, whose lowering of a heavy atom would put deposition further downhill. No rate or simulation uses it. Against the tabulated enthalpies of 12 reductions of gaseous halides and oxides by H₂, the mean absolute error was 0.46 eV (20% of the mean size) in ωB97M-V, 0.55 (23%) in ωB97M(2) and 0.35 (15%) in CCSD(T). So ωB97M-V missed our pass mark (0.5 eV and 15%). On the 26 reactions by which the slabs' methods were checked, the mean absolute error was 0.72 eV (21% of the mean size) in ωB97M-V, 0.85 (25%) in ωB97M(2) and 0.32 (9.4%) in CCSD(T). On the 3 that burn ligands, the mean absolute error was 1.68 eV (2.7% of the mean size) in ωB97M-V, 1.68 (2.7%) in ωB97M(2) and 0.32 (2.1%) in CCSD(T) (on the 1 that gave a value). No scored case had Rh or Ir.", "enthalpy_at_25_°C_eV": {"CCSD(T)": -1.08, "ωB97M-V": -1.17, "ωB97M(2)": -0.42}}}, "doses": [{"dose": "MoOCl4", "sum": "1/2 MoSi2(s) + MoOCl4(g) → 3/2 Mo(s) + SiCl4(g) + O*", "steps": [{"step": "MoOCl4(g) → MoOCl4*", "rev-vdW-DF2": [-3.48, 0.0, 3.7, 3.7, 3.6], "r²SCAN+rVV10": [-3.67, 0.0, 3.7, 3.7, 3.6], "optB88-vdW": [-3.5, 0.0, 3.7, 3.7, 3.6], "RPBE": [-1.64, 0.0, 3.7, 3.7, 3.6]}, {"step": "MoOCl4* → MoOCl3* + Cl*", "rev-vdW-DF2": [-0.45, 0.08, 11.8, 11.9, 12.1], "r²SCAN+rVV10": [-0.44, 0.06, 12.0, 12.1, 12.2], "optB88-vdW": [-0.39, 0.05, 12.0, 12.1, 12.2], "RPBE": [-0.2, 0.01, 12.5, 12.5, 12.5], "bonds_at_the_saddle": "Mo–Cl 3.22 Å", "log10_prefactor": 12.6}, {"step": "MoOCl3* → MoOCl2* + Cl*", "rev-vdW-DF2": [-0.19, 0.14, 11.7, 11.9, 12.1], "r²SCAN+rVV10": [-0.18, 0.18, 11.3, 11.6, 11.8], "optB88-vdW": [-0.19, 0.12, 11.8, 12.1, 12.2], "RPBE": [-0.49, 0.0, 13.0, 13.1, 13.1], "bonds_at_the_saddle": "Mo–Cl 3.65 Å", "log10_prefactor": 13.1}, {"step": "MoOCl2* → MoOCl* + Cl*", "rev-vdW-DF2": [-0.03, 0.13, 11.4, 11.7, 11.8], "r²SCAN+rVV10": [-0.09, 0.12, 11.5, 11.7, 11.9], "optB88-vdW": [-0.02, 0.14, 11.3, 11.6, 11.8], "RPBE": [-0.2, 0.21, 10.6, 11.0, 11.2], "bonds_at_the_saddle": "Mo–Cl 2.75 Å", "log10_prefactor": 12.8}, {"step": "MoOCl* → MoO* + Cl*", "rev-vdW-DF2": [0.6, 3.1, 4.7, 5.9], "r²SCAN+rVV10": [0.75, 2.0, 3.8, 5.1], "optB88-vdW": [0.62, 0.89, 2.9, 4.6, 5.7], "RPBE": [0.63, 1.02, 1.5, 3.4, 4.7], "bonds_at_the_saddle": "Mo–Cl 3.73 Å", "log10_prefactor": 12.4}, {"step": "MoO* → Mo(s) + O*, as at a kink, with no saddle by assumption", "reaction_energy_eV": {"rev-vdW-DF2": -0.57, "r²SCAN+rVV10": -0.6, "optB88-vdW": -0.57, "RPBE": -0.37}}, {"step": "5/7 MoSi2(s) → 1/7 Mo5Si3(s) + Si*", "times": "7/10", "reaction_energy_eV": {"rev-vdW-DF2": 0.2, "r²SCAN+rVV10": 0.25, "optB88-vdW": 0.17, "RPBE": 0.26}}, {"step": "3/4 Mo5Si3(s) → 5/4 Mo3Si(s) + Si*", "times": "2/15", "reaction_energy_eV": {"rev-vdW-DF2": 0.36, "r²SCAN+rVV10": 0.43, "optB88-vdW": 0.37, "RPBE": 0.46}}, {"step": "Mo3Si(s) → 3 Mo(s) + Si*", "times": "1/6", "reaction_energy_eV": {"r²SCAN+rVV10": 1.03, "optB88-vdW": 0.8, "RPBE": 0.95}}, {"step": "Cl* + Si* → SiCl*", "rev-vdW-DF2": [0.14, 0.37, 8.5, 9.2, 9.6], "r²SCAN+rVV10": [0.07, 0.43, 7.8, 8.7, 9.2], "optB88-vdW": [0.07, 0.35, 8.7, 9.4, 9.8], "RPBE": [-0.12, 0.26, 9.6, 10.1, 10.5], "bonds_at_the_saddle": "Si–Cl 2.30 Å", "log10_prefactor": 12.5}, {"step": "SiCl* + Cl* → SiCl2*", "rev-vdW-DF2": [-0.01, 0.41, 8.0, 8.8, 9.3], "r²SCAN+rVV10": [0.02, 0.48, 7.3, 8.2, 8.8], "optB88-vdW": [-0.05, 0.39, 8.2, 9.0, 9.5], "RPBE": [0.03, 0.33, 8.8, 9.5, 9.9], "bonds_at_the_saddle": "Cl–Si 2.25 Å", "log10_prefactor": 12.4}, {"step": "SiCl2* + Cl* → SiCl3*", "rev-vdW-DF2": [-0.09, 0.25, 10.3, 10.8, 11.1], "r²SCAN+rVV10": [-0.09, 0.33, 9.4, 10.0, 10.5], "optB88-vdW": [-0.14, 0.22, 10.6, 11.0, 11.3], "RPBE": [-0.15, 0.29, 9.8, 10.4, 10.8], "bonds_at_the_saddle": "Si–Cl 3.01 Å", "log10_prefactor": 12.9}, {"step": "SiCl3* + Cl* → SiCl4*", "note": "Its top is the highest of several saddles.", "rev-vdW-DF2": [1.21, 1.47, -3.3, -0.5, 1.4], "r²SCAN+rVV10": [1.04, 1.39, -2.5, 0.1, 2.0], "optB88-vdW": [1.14, 1.47, -3.3, -0.5, 1.4], "RPBE": [0.78, 1.41, -2.6, 0.0, 1.9], "bonds_at_the_saddle": "Si–Cl 2.14 Å", "log10_prefactor": 12.4}, {"step": "SiCl4* → SiCl4(g)", "rev-vdW-DF2": [0.43, 0.43, 11.7, 12.3, 12.7], "r²SCAN+rVV10": [0.47, 0.47, 11.3, 11.9, 12.4], "optB88-vdW": [0.54, 0.54, 10.6, 11.3, 11.9], "RPBE": [-0.3, 0.0, 13.0, 13.1, 13.1], "log10_prefactor": 16.1}]}, {"dose": "SiHCl3", "sum": "3/2 Mo(s) + 6 SiHCl3(g) → 3/2 MoSi2(s) + 3 SiCl4(g) + 6 HCl(g)", "steps": [{"step": "SiHCl3(g) → SiHCl3*", "times": "6", "rev-vdW-DF2": [-0.49, 0.0, 4.8, 4.8, 4.8], "r²SCAN+rVV10": [-0.52, 0.0, 4.8, 4.8, 4.8], "optB88-vdW": [-0.56, 0.0, 4.8, 4.8, 4.8], "RPBE": [0.21, 0.21, -0.8, -0.2, 0.3]}, {"step": "SiHCl3* → SiHCl2* + Cl*", "times": "3", "note": "Its top is the highest of several saddles.", "rev-vdW-DF2": [-1.01, 0.01, 12.0, 12.0, 12.0], "r²SCAN+rVV10": [-0.93, 0.0, 12.0, 12.0, 12.0], "optB88-vdW": [-0.89, 0.02, 11.8, 11.8, 11.9], "RPBE": [-0.76, 0.08, 11.1, 11.3, 11.4], "bonds_at_the_saddle": "Si–Cl 2.04 Å", "log10_prefactor": 12.0}, {"step": "SiHCl3* → SiCl3* + H*", "times": "3", "rev-vdW-DF2": [-0.91, 0.0, 12.1, 12.1, 12.1], "r²SCAN+rVV10": [-0.84, 0.0, 12.2, 12.2, 12.2], "optB88-vdW": [-0.79, 0.02, 11.9, 11.9, 11.9], "RPBE": [-0.56, 0.09, 11.1, 11.3, 11.4], "bonds_at_the_saddle": "Si–H 1.53 Å", "log10_prefactor": 12.1}, {"step": "SiHCl2* → SiHCl* + Cl*", "times": "3", "rev-vdW-DF2": [-0.02, 0.18, 10.6, 10.9, 11.2], "r²SCAN+rVV10": [-0.05, 0.18, 10.6, 10.9, 11.2], "optB88-vdW": [0.02, 0.21, 10.3, 10.7, 10.9], "RPBE": [0.07, 0.21, 10.3, 10.6, 10.9], "bonds_at_the_saddle": "Si–Cl 2.57 Å", "log10_prefactor": 12.5}, {"step": "SiHCl* → SiCl* + H*", "times": "3", "rev-vdW-DF2": [0.21, 0.21, 10.8, 11.3, 11.6], "r²SCAN+rVV10": [0.2, 0.2, 11.0, 11.4, 11.7], "optB88-vdW": [0.26, 0.26, 10.3, 10.8, 11.2], "RPBE": [0.26, 0.26, 10.3, 10.8, 11.2], "bonds_at_the_saddle": "Si–H 2.40 Å", "log10_prefactor": 13.1}, {"step": "SiCl* → Cl* + Si*", "times": "3", "rev-vdW-DF2": [-0.14, 0.24, 10.0, 10.4, 10.7], "r²SCAN+rVV10": [-0.07, 0.36, 8.7, 9.3, 9.8], "optB88-vdW": [-0.07, 0.27, 9.6, 10.1, 10.5], "RPBE": [0.12, 0.39, 8.4, 9.1, 9.6], "bonds_at_the_saddle": "Si–Cl 2.30 Å", "log10_prefactor": 12.5}, {"step": "SiCl3* + Cl* → SiCl4*", "times": "3", "values": "as above"}, {"step": "SiCl4* → SiCl4(g)", "times": "3", "values": "as above"}, {"step": "1/2 Mo(s) + Si* → 1/2 MoSi2(s)", "times": "3", "reaction_energy_eV": {"rev-vdW-DF2": -0.33, "r²SCAN+rVV10": -0.4, "optB88-vdW": -0.3, "RPBE": -0.4}}, {"step": "Cl* + H* → HCl*", "times": "6", "rev-vdW-DF2": [0.92, 4.7, 6.5, 7.7], "r²SCAN+rVV10": [0.9, 0.96, 4.3, 6.1, 7.4], "optB88-vdW": [0.83, 0.88, 5.1, 6.8, 8.0], "RPBE": [0.72, 0.74, 6.5, 8.0, 9.1], "bonds_at_the_saddle": "Cl–H 1.33 Å", "log10_prefactor": 14.6}, {"step": "HCl* → HCl(g)", "times": "6", "rev-vdW-DF2": [0.29, 0.29, 11.6, 12.0, 12.2], "r²SCAN+rVV10": [0.32, 0.32, 11.2, 11.7, 12.0], "optB88-vdW": [0.3, 0.3, 11.5, 11.9, 12.2], "RPBE": [-0.12, 0.0, 13.0, 13.1, 13.1], "log10_prefactor": 14.5}]}, {"dose": "H2", "sum": "H2(g) + O* → H2O(g)", "steps": [{"step": "H2(g) → H2*", "rev-vdW-DF2": [-0.38, 0.0, 5.8, 5.7, 5.7], "r²SCAN+rVV10": [-0.45, 0.0, 5.8, 5.7, 5.7], "optB88-vdW": [-0.32, 0.0, 5.8, 5.7, 5.7], "RPBE": [-0.16, 0.0, 4.8, 4.7, 4.7]}, {"step": "H2* + O* → OH* + H*", "rev-vdW-DF2": [0.16, 0.51, 7.7, 8.6, 9.2], "r²SCAN+rVV10": [0.08, 0.5, 7.8, 8.6, 9.2], "optB88-vdW": [0.2, 0.52, 7.6, 8.5, 9.1], "RPBE": [-0.05, 0.49, 7.9, 8.7, 9.3], "bonds_at_the_saddle": "H–H 0.95 Å, H–O 1.37 Å", "log10_prefactor": 13.0}, {"step": "2 OH* → H2O* + O*", "rev-vdW-DF2": [0.32, 0.32, 8.4, 9.1, 9.6], "r²SCAN+rVV10": [0.36, 0.36, 8.0, 8.7, 9.3], "optB88-vdW": [0.35, 0.35, 8.1, 8.8, 9.4], "RPBE": [0.6, 0.6, 5.4, 6.6, 7.5], "bonds_at_the_saddle": "O–H 1.22 Å, H–O 1.22 Å", "log10_prefactor": 11.9}, {"step": "H2O* → H2O(g)", "rev-vdW-DF2": [0.6, 0.6, 9.9, 10.8, 11.4], "r²SCAN+rVV10": [0.7, 0.7, 8.9, 10.0, 10.7], "optB88-vdW": [0.6, 0.6, 9.8, 10.8, 11.4], "RPBE": [0.2, 0.2, 13.0, 13.1, 13.1], "log10_prefactor": 16.1}, {"step": "H* + O* → OH*", "rev-vdW-DF2": [-0.04, 3.9, 5.6, 6.8], "r²SCAN+rVV10": [-0.08, 1.03, 3.3, 5.1, 6.4], "optB88-vdW": [-0.07, 0.99, 3.7, 5.5, 6.7], "RPBE": [-0.34, 0.9, 4.6, 6.2, 7.3], "bonds_at_the_saddle": "O–H 1.38 Å", "log10_prefactor": 14.1}]}]}, "competing_reactions": {"fastest_steps_of_each_reactant_and_ligand": {"MoOCl4*": [{"step": "MoOCl4* → MoOCl3* + Cl*", "values": "as above"}, {"step": "MoOCl4* → MoCl4* + O*", "rev-vdW-DF2": [-0.13, 0.47, 8.1, 8.9, 9.6], "r²SCAN+rVV10": [-0.05, 0.45, 8.3, 9.1, 9.7], "optB88-vdW": [-0.12, 0.46, 8.2, 9.1, 9.7], "RPBE": [-0.07, 0.45, 8.3, 9.2, 9.7], "bonds_at_the_saddle": "Mo–O 2.76 Å", "log10_prefactor": 13.1}, {"step": "MoOCl4* + Si* → MoOCl3* + SiCl*", "rev-vdW-DF2": [-0.31, 0.64, 6.0, 7.2, 8.1], "r²SCAN+rVV10": [-0.37, 0.73, 5.1, 6.5, 7.4], "optB88-vdW": [-0.32, 0.67, 5.7, 7.0, 7.8], "RPBE": [-0.32, 0.49, 7.6, 8.5, 9.2], "bonds_at_the_saddle": "Mo–Cl 3.46 Å, Cl–Si 2.52 Å", "log10_prefactor": 12.9}, {"step": "MoOCl4* → MoOCl4(g)", "rev-vdW-DF2": [3.48, 3.48, -18.2, -11.9, -7.5], "r²SCAN+rVV10": [3.67, 3.67, -20.2, -13.5, -8.9], "optB88-vdW": [3.5, 3.5, -18.3, -12.0, -7.6], "RPBE": [1.64, 1.64, 1.5, 4.4, 6.4], "log10_prefactor": 18.8}], "SiHCl3*": [{"step": "SiHCl3* → SiCl3* + H*", "values": "as above"}, {"step": "SiHCl3* → SiHCl2* + Cl*", "values": "as above"}, {"step": "SiHCl3* → SiHCl3(g)", "rev-vdW-DF2": [0.49, 0.49, 11.2, 12.0, 12.5], "r²SCAN+rVV10": [0.52, 0.52, 10.9, 11.7, 12.2], "optB88-vdW": [0.56, 0.56, 10.5, 11.3, 11.9], "RPBE": [-0.21, 0.0, 13.0, 13.1, 13.1], "log10_prefactor": 16.2}], "H2*": [{"step": "H2* → H2(g)", "rev-vdW-DF2": [0.38, 0.38, 11.6, 12.2, 12.5], "r²SCAN+rVV10": [0.45, 0.45, 10.9, 11.5, 12.0], "optB88-vdW": [0.32, 0.32, 12.2, 12.6, 12.9], "RPBE": [0.16, 0.16, 13.0, 13.1, 13.1], "log10_prefactor": 15.5}, {"step": "H2* → 2 H*", "rev-vdW-DF2": [0.2, 0.24, 10.7, 11.1, 11.3], "r²SCAN+rVV10": [0.16, 0.26, 11.1, 11.4, 11.6], "optB88-vdW": [0.27, 0.27, 9.9, 10.4, 10.7], "RPBE": [0.3, 0.3, 9.7, 10.2, 10.6], "bonds_at_the_saddle": "H–H 1.39 Å", "log10_prefactor": 13.2}, {"step": "H2* + O* → OH* + H*", "values": "as above"}]}, "the_precursor_alone": {"about": "One dose and purge of the precursor on the clean face at 400 °C, in rev-vdW-DF2's simulation.", "gases_given_off_less_taken_up_per_nm2": {"MoOCl4(g)": -230, "MoOCl3(g)": 220, "Cl2(g)": 97, "MoCl4(g)": 16, "SiCl4(g)": 3.8, "MoO2Cl2(g)": 2.1, "Cl(g)": 0.0054}, "left_on_each_nm2": {"O*": 11, "Cl*": 0.33, "MoO2*": 0.07}, "doubt": "For its gases to leave at 400 °C, the model's crowding has to weaken their binding: Cl2's by at least 1.6 eV. On a real face they may stay, or react in another way.", "one_of_its_routes": "MoOCl4(g) → MoOCl3(g) + 1/2 Cl2(g)", "steps": [{"step": "MoOCl4(g) → MoOCl4*", "values": "as above"}, {"step": "MoOCl4* → MoOCl3* + Cl*", "values": "as above"}, {"step": "MoOCl3* → MoOCl3(g)", "rev-vdW-DF2": [3.24, 3.24, -13.8, -8.0, -3.9], "r²SCAN+rVV10": [3.25, 3.25, -13.9, -8.0, -4.0], "optB88-vdW": [3.18, 3.18, -13.2, -7.4, -3.4], "RPBE": [1.2, 1.2, 8.0, 10.0, 11.4], "log10_prefactor": 20.5}, {"step": "2 Cl* → Cl2(g)", "times": "1/2", "note": "No minimum was found for Cl2*, whose pieces stand for it.", "rev-vdW-DF2": [3.86, 3.86, -25.1, -18.1, -13.2], "r²SCAN+rVV10": [4.08, 4.08, -27.5, -20.1, -14.9], "optB88-vdW": [3.89, 3.89, -25.5, -18.4, -13.5], "RPBE": [3.16, 3.16, -17.6, -11.9, -7.9], "log10_prefactor": 15.8}]}, "by_thermodynamics": {"about": "Each reactant's most favourable overall reaction by itself or with the film, whatever its rate, among the calculated solids and this network's gases, by rev-vdW-DF2's free energy at 300 °C.", "MoOCl4": {"reaction": "1/2 Mo3Si(s) + MoOCl4(g) → 2 MoCl2(s) + 1/2 SiO2(s) + 1/2 Mo(s)", "electronic energy, and free energy at 200, 300 and 400 °C with each gas at 1 bar, in eV": {"rev-vdW-DF2": [-3.54, -2.34, -2.11, -1.88], "r²SCAN+rVV10": [-4.07, -2.88, -2.65, -2.42], "optB88-vdW": [-3.91, -2.71, -2.48, -2.25], "RPBE": [-2.03, -0.84, -0.61, -0.38]}, "agreement": "The functionals agree on the sign at 300 °C, where they differ by up to 2.04 eV, or 104% of its mean size."}, "SiHCl3": {"reaction": "5/16 Mo3Si(s) + SiHCl3(g) → 3/16 Mo5Si3(s) + 3/4 SiCl4(g) + 1/2 H2(g)", "electronic energy, and free energy at 200, 300 and 400 °C with each gas at 1 bar, in eV": {"rev-vdW-DF2": [-0.18, -0.26, -0.27, -0.28], "r²SCAN+rVV10": [-0.19, -0.27, -0.28, -0.29], "optB88-vdW": [-0.14, -0.21, -0.22, -0.23], "RPBE": [-0.11, -0.18, -0.2, -0.21]}, "agreement": "The functionals agree on the sign at 300 °C, where they differ by up to 0.08 eV, or 33% of its mean size."}, "H2": "none"}, "decomposition_in_the_gas": {"method": "Single points in Gaussian bases in our DFT code, on PBE0-D3(BJ) structures, for the single steps that a search with the learned potential OrbMol-v2 found likeliest. Saddles have transition-state theory's rates, and bonds that break without one a ceiling, from rejoining at every collision. The rates are for 10 Pa of the vapour in 100 Pa of N2, and are forward ones alone, so less is lost where the products rejoin. Surfaces, chains and routes of several steps aren't counted, and can be far faster. Against 5 measured rates of silanes' and aluminium alkyls' eliminations at high pressure, the rates were off by a mean factor of 18.1 in ωB97M-V, 19.8 in PBE0-D3(BJ) and 86.0 in r²SCAN-D4. As free-energy barriers, in ωB97M-V, 8 differences between them of over 0.2 eV (0.68 on average) were 29% off, and 100% had the right sign. So ωB97M-V missed our pass mark (tenfold, with differences under 50% off and 85% right in sign). No transition metal's rate was checked, nor the slowing at low pressure. These rates aren't in the simulation.", "MoOCl4": {"fastest_at_400_°C": "MoOCl4 → MoOCl3 + Cl", "log10 of a ceiling on the calculated channels' forward rate per second at 200, 300 and 400 °C": {"ωB97M-V": [-3.8, -0.9, 1.0], "PBE0-D3(BJ)": [-5.6, -2.3, -0.1], "r²SCAN-D4": [-8.2, -4.3, -1.8], "ωB97M(2)": [-5.7, -2.4, -0.2], "CCSD(T)": [-4.7, -1.6, 0.4]}}, "SiHCl3": {"fastest_at_400_°C": "SiHCl3 → SiCl2 + HCl", "log10 of the calculated channels' forward rate per second at 200, 300 and 400 °C": {"ωB97M-V": [-18.0, -12.5, -8.6], "PBE0-D3(BJ)": [-16.2, -11.0, -7.4], "r²SCAN-D4": [-15.6, -10.5, -7.0], "ωB97M(2)": [-18.8, -13.1, -9.2], "CCSD(T)": [-18.4, -12.8, -8.9]}}, "H2": {"fastest_at_400_°C": "H2 → 2 H", "log10 of a ceiling on the calculated channels' forward rate per second at 200, 300 and 400 °C": {"ωB97M-V": [-39.8, -31.6, -25.8], "PBE0-D3(BJ)": [-38.0, -30.1, -24.5], "r²SCAN-D4": [-39.4, -31.3, -25.6], "ωB97M(2)": [-39.8, -31.6, -25.8], "CCSD(T)": [-40.2, -31.9, -26.1]}}}}, "simulated_growth": {"about": "Simulated every 25 °C. Growth is the metal's atoms a nm² in the last cycle, and counts from 0.15. It's unlimited, as in chemical vapour deposition, if it's over 30 or if a dose of the precursor by itself still deposits over a quarter as much after 200 to 1,900 s of it, on the shared steps, which lack any traps or routes that this cycle's add. That deposit may then still be changing, by tenfold or more. What one reactant deposits otherwise is named at about that share, and etching is a net loss of the metal. Such rates assume an endless supply of gas. Self-limited growth needn't be saturated, since the cycle may clear the residues that stop a reactant by itself. A window is where growth is self-limited, the metal's share of the deposit is within 9 at.% of the film's, the precursor doesn't go on depositing with its residues, and no foreign solid is named. One is named only if it's favoured at the end of every dose (in unlimited growth, of the precursor's), among the elements and the incomplete set of compounds, nearly all binary, that were calculated. The face also has to hold over one atom a nm² of each of its foreign elements, even if only in whole ligands, so a solid may be favoured within a window too. Of several, the one that gains most for each of its atoms is named, though another may be more stable. Where the cycles swing, and no solid passes that test in all of them, one that passes it in over half of them is named. All four functionals put every checked deposition from a halide, a carbonyl or RuO4 too far uphill, by about half of its enthalpy's mean size, so a lack of growth, or etching, may be false even where they agree.", "doubt": "SiO leaves as fast as its vapour pressure in the model allows at 550 to 650 °C in rev-vdW-DF2; 550 to 650 °C in optB88-vdW. That rate is an upper bound, and the pressure can be several powers of ten off, so any etching, onset or end of growth there is unsure. At 200 °C in rev-vdW-DF2; 200, 300 and 375 °C in optB88-vdW the cycles don't settle, but swing, and their mean is given. Such swings need the model's uniform layer, and may not be real. Up to 400 °C the film is etched as MoOCl3 in only some functionals (275 and 400 °C in rev-vdW-DF2; 225 to 300 °C in optB88-vdW; 75 to 400 °C in RPBE), so that may be their error. Up to 400 °C the film is etched as MoO2Cl2 in only some functionals (375 to 400 °C in optB88-vdW), so that may be their error. In rev-vdW-DF2 at 175 to 400 °C a dose converts or removes nearly all of the main solid in the one layer within reach, so with a deeper reach it might go on. Near or below the simulated amounts of O*, DFT's layers rebuild the face or react, so their saturation is unsure, and a real face may go on reacting.", "rev-vdW-DF2": {"outcomes": {"50 to 150 °C": "no growth of Mo3Si, with solid SiO2 favoured", "175 °C": "no growth of Mo3Si, with solid SiO2 favoured; a dose converts or removes nearly all of the main solid within reach, so the amounts may depend on that assumed depth", "200 °C": "etching, with solid SiO2 favoured; a dose converts or removes nearly all of the main solid within reach, so the amounts may depend on that assumed depth", "225 to 250 °C": "no growth of Mo3Si; a dose converts or removes nearly all of the main solid within reach, so the amounts may depend on that assumed depth", "275 °C": "etching; a dose converts or removes nearly all of the main solid within reach, so the amounts may depend on that assumed depth", "300 °C": "no growth of Mo3Si; a dose converts or removes nearly all of the main solid within reach, so the amounts may depend on that assumed depth", "325 to 375 °C": "self-limited growth, off the film's composition; a dose converts or removes nearly all of the main solid within reach, so the amounts may depend on that assumed depth", "400 to 650 °C": "etching; a dose converts or removes nearly all of the main solid within reach, so the amounts may depend on that assumed depth"}, "°C": [100, 150, 200, 250, 300, 350, 400], "Mo in a cycle": [0, 0, -0.16, -0.085, 0.14, 1.1, -2.2], "Si in a cycle": [0, 0, -0.053, 0, 0.28, 2.1, -0.74], "Mo from the precursor alone": [0, 0, 0, 0, 0, 0, 0], "where_the_layer_swings_from_cycle_to_cycle_so_that_the_last_ones'_mean_is_given": "175 to 275 °C", "at_300_°C_where_the_cycles_give_no_growth": {"left_on_each_nm2": {"Si*": 3.8, "O*": 3.6, "SiO*": 0.39}, "most_limiting_step": "SiCl3* + Cl* → SiCl4*, in the dose and purge of SiHCl3. Its barrier on the bare face is 1.47 eV. Made ten times faster both ways, it raises the growth a few cycles later from 0.14 to 0.57, the most of 22 tried that pile up no residue. Over the last 20 of 200 more cycles the mean growth is 0.56 with that haste, and 0.14 without."}}, "r²SCAN+rVV10": {"outcomes": {"50 to 175 °C": "no growth of Mo3Si, with solid SiO2 favoured", "200 to 275 °C": "no growth of Mo3Si, with solid SiO2 favoured; a dose converts or removes nearly all of the main solid within reach, so the amounts may depend on that assumed depth", "300 °C": "no growth of Mo3Si, with solid SiO2 favoured", "325 °C": "no growth of Mo3Si, with solid SiO2 favoured; a dose converts or removes nearly all of the main solid within reach, so the amounts may depend on that assumed depth", "350 to 525 °C": "self-limited growth, off the film's composition; a dose converts or removes nearly all of the main solid within reach, so the amounts may depend on that assumed depth", "550 to 650 °C": "etching; a dose converts or removes nearly all of the main solid within reach, so the amounts may depend on that assumed depth"}, "°C": [100, 150, 200, 250, 300, 350, 400], "Mo in a cycle": [0, 0, 0, 0, 0, 0.24, 2.0], "Si in a cycle": [-0.029, 0, -0.023, 0.18, 0, 0.49, 3.9], "Mo from the precursor alone": [0, 0, 0, 0, 0, 0, 0], "where_the_film_loses_almost_only_Si,_which_can't_last": "100 °C", "where_the_layer_swings_from_cycle_to_cycle_so_that_the_last_ones'_mean_is_given": "175 to 275 °C", "at_325_°C_where_the_cycles_give_no_growth": {"left_on_each_nm2": {"O*": 12, "Si*": 4.3, "SiO*": 1.9}, "most_limiting_step": "MoOCl* → MoO* + Cl*, in the dose and purge of MoOCl4. Its barrier on the bare face is 0.97 eV. Made ten times faster both ways, it raises the growth a few cycles later from 0.059 to 0.42, the most of 23 tried that pile up no residue. Over the last 20 of 200 more cycles the mean growth is 0.42 with that haste, and 0.059 without."}}, "optB88-vdW": {"outcomes": {"50 to 175 °C": "no growth of Mo3Si, with solid SiO2 favoured", "200 °C": "etching, with solid SiO2 favoured; a dose converts or removes nearly all of the main solid within reach, so the amounts may depend on that assumed depth", "225 to 300 °C": "etching; a dose converts or removes nearly all of the main solid within reach, so the amounts may depend on that assumed depth", "325 °C": "no growth of Mo3Si; a dose converts or removes nearly all of the main solid within reach, so the amounts may depend on that assumed depth", "350 °C": "self-limited growth, off the film's composition; a dose converts or removes nearly all of the main solid within reach, so the amounts may depend on that assumed depth", "375 to 650 °C": "etching; a dose converts or removes nearly all of the main solid within reach, so the amounts may depend on that assumed depth"}, "°C": [100, 150, 200, 250, 300, 350, 400], "Mo in a cycle": [0, 0, -0.16, -0.55, -0.44, 0.16, -0.18], "Si in a cycle": [0, 0, -0.029, -0.17, -0.14, 0.27, -0.059], "Mo from the precursor alone": [0, 0, 0, 0, 0, 0, 0], "still_changing_in_the_last_cycle": "325 °C", "where_the_layer_swings_from_cycle_to_cycle_so_that_the_last_ones'_mean_is_given": "200, 250 to 300 and 375 °C", "at_325_°C_where_the_cycles_give_no_growth": {"left_on_each_nm2": {"O*": 7.1, "Si*": 1.9, "SiO*": 0.42}, "most_limiting_step": "SiCl3* + Cl* → SiCl4*, in the dose and purge of SiHCl3. Its barrier on the bare face is 1.47 eV. Made ten times faster both ways, it raises the growth a few cycles later from -0.07 to 0.55, the most of 25 tried that pile up no residue. Over the last 20 of 200 more cycles the mean growth is 0.55 with that haste, and -0.07 without."}}, "RPBE": {"outcomes": {"50 to 75 °C": "etching", "100 to 150 °C": "etching; a dose converts or removes nearly all of the main solid within reach, so the amounts may depend on that assumed depth", "175 to 200 °C": "etching", "225 to 650 °C": "etching; a dose converts or removes nearly all of the main solid within reach, so the amounts may depend on that assumed depth"}, "°C": [100, 150, 200, 250, 300, 350, 400], "Mo in a cycle": [-1.0, -3.8, -2.5, -11, -11, -11, -11], "Si in a cycle": [-0.34, -1.3, -0.85, -3.8, -3.8, -3.8, -3.8], "Mo from the precursor alone": [-0.0055, 0, "etches all within reach", "etches all within reach", "etches all within reach", "etches all within reach", "etches all within reach"], "where_the_layer_swings_from_cycle_to_cycle_so_that_the_last_ones'_mean_is_given": "75 °C"}, "rev-vdW-DF2, if every adsorbate crowds every other": {"50 °C": "no growth of Mo3Si, with solid MoCl2 favoured", "75 to 225 °C": "no growth of Mo3Si, with solid SiO2 favoured", "250 °C": "etching, with solid SiO2 favoured", "275 to 400 °C": "etching, with solid SiO2 favoured; a dose converts or removes nearly all of the main solid within reach, so the amounts may depend on that assumed depth", "425 to 650 °C": "etching; a dose converts or removes nearly all of the main solid within reach, so the amounts may depend on that assumed depth"}, "rev-vdW-DF2, if a metal atom can join or leave the film with one halogen, as at a kink": {"50 °C": "etching", "75 to 100 °C": "etching, with solid SiO2 favoured", "125 to 200 °C": "etching, with solid SiO2 favoured; a dose converts or removes nearly all of the main solid within reach, so the amounts may depend on that assumed depth", "225 to 650 °C": "etching; a dose converts or removes nearly all of the main solid within reach, so the amounts may depend on that assumed depth"}}, "one_simulated_cycle": {"about": "Cycle 100 of rev-vdW-DF2's simulation at 350 °C, on each nm². Only the largest amounts are given.", "doses": [{"dose": "MoOCl4", "gases_given_off_less_taken_up": {"MoOCl4(g)": -120, "MoOCl3(g)": 92, "Cl2(g)": 34, "SiCl4(g)": 13, "MoCl4(g)": 12, "MoO2Cl2(g)": 10, "SiCl2(g)": 0.9}, "left_after_its_purge": {"O*": 9.1, "Cl*": 1.4, "MoOCl*": 0.06}, "change_in_solids": {"Mo(s)": 7.3, "MoSi2(s)": -5.0}}, {"dose": "SiHCl3", "gases_given_off_less_taken_up": {"SiHCl3(g)": -700, "SiCl2(g)": 410, "SiCl4(g)": 270, "H2(g)": 260, "HCl(g)": 180, "MoO2Cl2(g)": 0.95, "MoOCl3(g)": 0.4}, "left_after_its_purge": {"O*": 6.1, "Cl*": 2.9, "Si*": 2.8, "SiO*": 0.89, "SiCl*": 0.096}, "change_in_solids": {"Mo(s)": -7.3, "MoSi2(s)": 6.0}}, {"dose": "H2", "gases_given_off_less_taken_up": {"H2(g)": -3.4, "HCl(g)": 3.0, "H2O(g)": 1.9}, "left_after_its_purge": {"O*": 4.6, "Si*": 3.3, "SiO*": 0.49}, "change_in_solids": {}}]}, "simulated_window_up_to_400_°C": {"rev-vdW-DF2": "none", "r²SCAN+rVV10": "none", "optB88-vdW": "none", "RPBE": "none", "agreement": "No functional has one.", "rev-vdW-DF2, if every adsorbate crowds every other": "none", "rev-vdW-DF2, if a metal atom can join or leave the film with one halogen, as at a kink": "none", "self-limited growth, without the window's other conditions": {"rev-vdW-DF2": "325 to 375 °C", "r²SCAN+rVV10": "350 to 400 °C", "optB88-vdW": "350 °C", "RPBE": "none"}}}